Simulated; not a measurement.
{"reaction": "ZnH(SiH3) → Zn(SiH3) + H", "what": "Loss of H from hydrido(silyl)zinc as a radical, in the gas", "ligands": {"SiH3": "silyl"}, "about": "Each species is calculated as one uncharged molecule in vacuum, in its lowest form found, whatever its form in a real solid, liquid or vapour. Molecules are chosen to fill series, and some have never been made.", "series": ["Loss of X from Zn(SiH3)X as a radical, in the gas", "Loss of H from ZnHZ as a radical, in the gas"], "method": {"program": "The DFT code, in Gaussian basis sets, with all electrons and scalar relativity (X2C).", "structures": "Shapes, conformers and spins were searched with the learned potential OrbMol-v2. The lowest few of each spin were then relaxed in PBE0-D3(BJ), which also gave the harmonic vibrations. That used x2c-TZVPPall on C and H, and the energies' basis on other atoms.", "energies": "Single points on those structures, each with a search for lower electronic states, in x2c-TZVPPall (quadruple zeta from K on) with added diffuse functions, and with no counterpoise correction. Open shells are unrestricted, and so is a singlet where that lowers it. Each species has the spin that is lowest in ωB97M-V, which is the main method. ωB97M(2) is a double hybrid.", "CCSD(T)": "On restricted Hartree–Fock orbitals, in x2c-TZVPPall, plus MP2's change on going to x2c-QZVPPall with added diffuse functions. Hf to Hg instead have cc-pwCVTZ-PP and cc-pwCVQZ-PP, with core potentials. The valence is correlated, with any shells just under it, and the rest is frozen. It isn't extrapolated to a complete basis.", "thermal_terms": "An ideal gas at 1 bar, of rigid rotors with PBE0-D3(BJ)'s unscaled harmonic vibrations. The entropy of modes under about 100 cm⁻¹ is damped by Grimme's formula. Only one conformer counts, so entropies and free energies of floppy molecules are rough. All the methods share these terms, and the spin–orbit shift.", "charges_and_bond_orders": "Intrinsic charges and spin populations come from the DFT code's own form of intrinsic atomic orbitals, and bond orders are Wiberg–Mayer indices in similar orbitals.", "spin_orbit_coupling": "Only degenerate radicals' first-order lowering is counted, from their PBE0 orbitals, or for a free atom from the DFT code's built-in PBE atom."}, "check_against_measurements": "On 36 measured main-group bond enthalpies (nearly all to H, halogens or alkyls, and none of them to Ga or In), ωB97M-V is off by a mean of 10 kJ/mol (3.1%), and passes the marks that were set beforehand. Its changes between like molecules are 18% off, and 40 of the 40 clear ones have the right sign. The other methods' mean errors are PBE0-D3(BJ) 4.7% on 39, r²SCAN-D4 5.4% on 39, ωB97M(2) 3.3%, CCSD(T) 3.3% on 38. Cases that the two ωB97M functionals were probably fitted to don't count for those.", "check_of_the_search": "Of 139 random reactions that were searched again, with 2.5 times the effort and other random starts, 0 of 263 species and 2 of 32 saddles came out over 4 kJ/mol lower. The largest fall in a barrier was 41 kJ/mol (13%). The reaction enthalpies moved by a mean of 0.1 kJ/mol (0.04%). That leaves out 1 whose repeat hadn't ended.", "products_less_reactants": {"enthalpy_at_298_K_kJ_per_mol": {"ωB97M-V": 321.2, "PBE0-D3(BJ)": 302.7, "r²SCAN-D4": 312.0, "ωB97M(2)": 321.5, "CCSD(T)": 327.0}, "agreement": "The 5 values agree on its sign. They span 24 kJ/mol, or 8% of ωB97M-V's.", "its_parts_kJ_per_mol": {"ωB97M-V electronic energy": 334.3, "spin–orbit shift": 0.0, "PBE0-D3(BJ) zero-point energy": -18.6, "heating to 298 K": 5.5}, "PBE0-D3(BJ)_entropy_at_298_K_J_per_mol_K": 119, "ωB97M-V_Gibbs_energy_at_1_bar_kJ_per_mol": {"298 K": 286, "500 K": 261, "700 K": 236}, "D3(BJ)_dispersion's_part_of_PBE0's_value_kJ_per_mol": -0.1}, "the_broken_bond_in_PBE0-D3(BJ)": {"ligand": "H", "distances_Å": {"Zn–H": 1.539}, "bond_order": 0.49, "relaxed_force_constant_N_per_m": 211, "ligand's_intrinsic_charge_e": -0.53, "ligand's_Bader_charge_e": -0.37, "electronic_energy_to_part_the_unrelaxed_fragments_kJ_per_mol": 319, "their_relaxation_afterwards_kJ_per_mol": {"the rest": -4, "the ligand": 0}}, "ceilings_on_the_rate": {"method": "A rough ceiling, as no path was searched: the equilibrium constant, times the rate at which the two products would rejoin if every collision of hard spheres 5 Å across did so, and at most kT/h. A barrier to rejoining, a change of spin or the need to line up makes the real rate lower, perhaps by powers of ten. It's the forward rate alone, in the high-pressure limit, so a small molecule at a reactor's pressure can be far slower, and a surface far faster. The rates aren't checked against measurements, and an error of 10 kJ/mol changes one 8-fold at 300 °C. The methods share their entropies, whose error can be tenfold too, and isn't in the spread.", "200 °C": {"log10_of_the_rate_per_s": {"ωB97M-V": -18.6, "PBE0-D3(BJ)": -16.6, "r²SCAN-D4": -17.6, "ωB97M(2)": -18.7, "CCSD(T)": -19.3}, "spread_across_methods_in_powers_of_ten": 2.7, "in_ωB97M-V": {"set_by": "the products' parting", "ΔH_kJ_per_mol": 323, "log10_of_the_prefactor_of_exp(−ΔH/RT)_per_s": 17.0}}, "300 °C": {"log10_of_the_rate_per_s": {"ωB97M-V": -12.4, "PBE0-D3(BJ)": -10.7, "r²SCAN-D4": -11.6, "ωB97M(2)": -12.5, "CCSD(T)": -13.0}, "spread_across_methods_in_powers_of_ten": 2.2, "in_ωB97M-V": {"set_by": "the products' parting", "ΔH_kJ_per_mol": 323, "log10_of_the_prefactor_of_exp(−ΔH/RT)_per_s": 17.0}}, "400 °C": {"log10_of_the_rate_per_s": {"ωB97M-V": -8.1, "PBE0-D3(BJ)": -6.7, "r²SCAN-D4": -7.4, "ωB97M(2)": -8.1, "CCSD(T)": -8.5}, "spread_across_methods_in_powers_of_ten": 1.9, "in_ωB97M-V": {"set_by": "the products' parting", "ΔH_kJ_per_mol": 324, "log10_of_the_prefactor_of_exp(−ΔH/RT)_per_s": 17.0}}}, "species": [{"species": "ZnH(SiH3)", "name": "hydrido(silyl)zinc", "formula": "H4SiZn", "spin": "singlet", "starts_relaxed": {"by the learned potential": 24, "by DFT, until clearly higher": 3}, "in_PBE0-D3(BJ)": {"bonds_to_the_centre": [{"ligand": "H", "count": 1, "distances_Å": {"Zn–H": 1.539}, "bond_order": 0.49, "relaxed_force_constant_N_per_m": 211, "ligand's_intrinsic_charge_e": -0.53}, {"ligand": "SiH3", "count": 1, "distances_Å": {"Zn–Si": 2.358}, "bond_order": 0.59, "relaxed_force_constant_N_per_m": 135, "ligand's_intrinsic_charge_e": -0.47}], "angles_degrees": {"H–Zn–Si": [180]}, "centre's_charge_e": {"intrinsic": 1.0, "Bader": 0.51}, "dipole_moment_D": 0.27, "highest_filled_level_eV": -7.34, "orbital_gap_eV": 6.22, "zero_point_energy_kJ_per_mol": 79.2, "entropy_at_298_K_J_per_mol_K": 276, "strongest_harmonic_infrared_bands_[cm⁻¹,km/mol]": [[348, 102], [857, 235], [940, 79], [1901, 300], [2192, 253]], "atoms_Å": "Zn 0.000 0.000 0.000; H 0.718 -0.851 -1.062; Si -1.101 1.301 1.629; H -2.579 1.104 1.591; H -0.652 0.958 3.009; H -0.852 2.758 1.441"}}, {"species": "Zn(SiH3)", "name": "(silyl)zinc", "formula": "H3SiZn", "spin": "doublet", "⟨S²⟩_in_ωB97M-V": 0.757, "starts_relaxed": {"by the learned potential": 16, "by DFT, until clearly higher": 3}, "in_PBE0-D3(BJ)": {"bonds_to_the_centre": [{"ligand": "SiH3", "count": 1, "distances_Å": {"Zn–Si": 2.484}, "bond_order": 0.66, "relaxed_force_constant_N_per_m": 72, "ligand's_intrinsic_charge_e": -0.47}], "centre's_charge_e": {"intrinsic": 0.47, "Bader": 0.12}, "centre's_intrinsic_spin_population": 0.47, "dipole_moment_D": 0.57, "highest_filled_level_eV": -5.11, "orbital_gap_eV": 2.68, "zero_point_energy_kJ_per_mol": 60.6, "entropy_at_298_K_J_per_mol_K": 280, "strongest_harmonic_infrared_bands_[cm⁻¹,km/mol]": [[319, 31], [814, 301], [932, 72], [2177, 73], [2198, 178]], "atoms_Å": "Zn 0.000 0.000 0.000; Si 0.340 1.094 -2.204; H -0.782 2.026 -2.510; H 1.608 1.876 -2.219; H 0.409 0.081 -3.295"}}, {"species": "H", "name": "hydrogen atom", "formula": "H", "smiles": "[H]", "spin": "doublet", "⟨S²⟩_in_ωB97M-V": 0.75}], "run_times": ["search over shapes, conformers and spins, with the learned potential OrbMol-v2, 2 runs (5 to 6 atoms): 14 to 19 s each on 4 vCPUs (AMD EPYC, Intel Xeon).", "PBE0-D3(BJ) relaxations and vibrations, in the DFT code, 3 runs (1 to 6 atoms): 4 to 57 s each on 4 vCPUs (AMD EPYC, Intel Xeon).", "single points in four functionals, with PBE0's charges and bond orders, in the DFT code, 3 runs (1 to 6 atoms): 7 to 25 s each on 4 vCPUs (AMD EPYC, Intel Xeon).", "CCSD(T) in a triple-zeta basis, and MP2 in a quadruple-zeta one, in the DFT code (6 atoms): 17 s on 8 vCPUs (AMD EPYC).", "CCSD(T) in a triple-zeta basis, and MP2 in a quadruple-zeta one, in the DFT code, 2 runs (1 to 5 atoms): 2 to 64 s each on 4 vCPUs (AMD EPYC).", "PBE0-D3(BJ) single points of the two unrelaxed fragments, in the DFT code (5 atoms): 3 s on 4 vCPUs (AMD EPYC)."]}